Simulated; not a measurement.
{"formula": "C8H8O3", "space_group": "P-1", "property": "relaxed structure and formation energy", "method": {"name": "r²SCAN+rVV10", "program": "dft", "known_error": "On molecular and organic crystals with hydrogen in our tests, none with a Hubbard U, it put 14 formation energies 0.1 eV per atom below their measured enthalpies, and made volumes 5% too small, on average. Its competing phases and elements may have used any of our builds. Put on one zero, their energies agreed within 0.13 meV per atom in nine of ten, but about one magnetic run in fifty ended in another state."}, "notes": ["The hull is built from a list of measured and predicted phases of these elements, in the same method. Most of those were relaxed by a learned potential and then loosely by DFT, which in a few left the potential's cell as it was.", "The formation energy leaves out zero-point energy, which matters with so much hydrogen.", "The cohesive energy is relative to free atoms, and not to free molecules.", "An organic compound can lie far above the hull and still keep, since its bonds change only over high barriers.", "The groups are judged by their atoms' distances, and leave out bonds to metals.", "A label such as C1 counts that element's sites, in the structure's order.", "The formation energy is relative to graphite, H₂ molecules and O₂ molecules.", "Our list of phases has no other structure of this formula, so none was compared.", "In a crystal of molecules, the gap in r²SCAN+rVV10 was typically 35 to 45% narrower than by G₀W₀ in our tests."], "values": {"formation_energy_eV_per_atom": -0.391, "energy_above_hull_meV_per_atom": 148, "cohesive_energy_eV_per_atom": 5.07, "band_gap_eV": 2.89, "gap_is_direct": false, "least_direct_gap_eV": 2.97, "density_g_per_cm3": 1.52, "volume_Å3_per_atom": 8.75, "magnetic_order": "none", "covalent_groups_of_non_metals_per_formula_unit": {"C8H8O3": 1}, "dimensions_of_bonding": 0, "is_polar": false, "nearest_neighbours_Å": {"H–O": 0.99, "C–H": 1.08, "C–O": 1.26, "C–C": 1.38}, "neighbours": {"C1": "1 O at 1.34 Å and 2 C at 1.39 and 1.41 Å", "C2, C3 and C5": "1 H at 1.08 Å and 2 C at 1.38 to 1.41 Å (C–C–C 121°)", "C4 and C6": "3 C at 1.39 to 1.50 Å", "C7": "2 O at 1.26 and 1.31 Å (121° apart) and 1 C at 1.45 Å", "C8": "3 H at 1.09 Å and 1 C at 1.50 Å", "H1, H2, H3, H5, H6 and H7": "1 C at 1.08 to 1.09 Å", "H4 and H8": "1 O at 0.99 to 1.01 Å, facing 1 O at 1.60 to 1.70 Å (O–H···O 148 to 176°)", "O1 and O2": "1 H at 0.99 to 1.01 Å and 1 C at 1.31 to 1.34 Å", "O3": "1 C at 1.26 Å"}, "lowest_mixture_of_other_formulas": [{"formula": "H2O", "space_group": "R-3", "share_of_atoms": 0.474, "formation_energy_eV_per_atom": -1.067, "structure_is_from": "the Materials Project"}, {"formula": "C", "share_of_atoms": 0.395}, {"formula": "CH4", "space_group": "I-43m", "share_of_atoms": 0.132, "formation_energy_eV_per_atom": -0.258, "structure_is_from": "the Materials Project"}], "energy_above_that_mixture_meV_per_atom": 148}, "measured": ["Measured at 120 K: a = 3.868 Å, b = 7.238 Å, c = 13.214 Å, α = 100.76°, β = 93.27° and γ = 90.79° (Montis and Hursthouse, CrystEngComm, 2012; COD 7208260). The relaxed volume is 8.3% smaller. In the measured cell, the relaxed fractional coordinates put every atom but H within 0.12 Å of its measured place, and every H within 0.26 Å. A measured place of H is often rough, above all where it was found with X-rays, which hardly see H and put it too near the atom that it is bonded to.", "Measured: volume 9.55 Å³/atom (120 K, diffraction).", "Measured: volume 9.77 Å³/atom (296 K, diffraction)."], "structure": {"cell": {"a": 3.707, "b": 7.051, "c": 12.921, "alpha": 99.71, "beta": 92.8, "gamma": 90.51}, "sites": [["C", "2i", 0.0242, 0.1873, 0.2147], ["C", "2i", 0.0271, 0.9683, 0.3407], ["C", "2i", 0.1333, 0.1727, 0.7344], ["C", "2i", 0.1088, 0.1509, 0.3174], ["C", "2i", 0.1384, 0.957, 0.8605], ["C", "2i", 0.2155, 0.1374, 0.8367], ["C", "2i", 0.2817, 0.299, 0.3958], ["C", "2i", 0.3759, 0.2945, 0.9189], ["H", "2i", 0.0958, 0.9396, 0.4189], ["H", "2i", 0.1948, 0.3129, 0.7151], ["H", "2i", 0.1991, 0.9255, 0.9387], ["H", "2i", 0.2189, 0.4385, 0.2476], ["H", "2i", 0.266, 0.4336, 0.9088], ["H", "2i", 0.3279, 0.2701, 0.9983], ["H", "2i", 0.3324, 0.6944, 0.088], ["H", "2i", 0.464, 0.3669, 0.5386], ["O", "2i", 0.0997, 0.3568, 0.1858], ["O", "2i", 0.3493, 0.2541, 0.4893], ["O", "2i", 0.361, 0.4623, 0.3763]], "relaxed_in": "r²SCAN+rVV10", "before_relaxation": {"source": "a measured one from the Crystallography Open Database", "space_group": "P-1", "cell": {"a": 3.868, "b": 7.238, "c": 13.214, "alpha": 100.76, "beta": 93.27, "gamma": 90.79}, "sites": [["C", "2i", 0.0361, 0.1798, 0.2185], ["C", "2i", 0.0453, 0.9724, 0.3412], ["C", "2i", 0.1114, 0.1688, 0.7324], ["C", "2i", 0.1203, 0.1482, 0.3182], ["C", "2i", 0.1229, 0.9644, 0.8551], ["C", "2i", 0.1947, 0.1379, 0.8318], ["C", "2i", 0.2873, 0.2984, 0.3962], ["C", "2i", 0.3593, 0.2937, 0.9128], ["H", "2i", 0.102, 0.948, 0.411], ["H", "2i", 0.144, 0.289, 0.712], ["H", "2i", 0.154, 0.927, 0.924], ["H", "2i", 0.22, 0.427, 0.248], ["H", "2i", 0.2672, 0.4147, 0.9024], ["H", "2i", 0.307, 0.2725, 0.9815], ["H", "2i", 0.3892, 0.7048, 0.0929], ["H", "2i", 0.456, 0.356, 0.537], ["O", "2i", 0.1023, 0.3448, 0.1882], ["O", "2i", 0.3476, 0.2569, 0.4878], ["O", "2i", 0.3657, 0.4543, 0.3779]]}}, "notes_on_the_results": {"notes": ["DFT reaches this structure both by itself and after a learned potential has taken the relaxation's first steps. No distortion of lower symmetry was looked for, except any that an order of spins or orbitals brings, so the crystal may be unstable against one.", "Its volume ends 8% smaller than in the measured structure from which it began. The calculation leaves out thermal and zero-point expansion.", "The strongest bonds, judged by their lengths, form separate C₈H₈O₃ groups, and the shortest contact between those is H–O at 1.60 Å. Between atoms other than H it is O–O at 2.60 Å.", "No moments survive from a start with parallel spins.", "The band gap is indirect, from Γ to the zone-boundary point k = (0, 0.5, 0). The least direct gap lies at the zone-boundary point k = (0, 0.5, 0). Here k is in the reciprocal axes of the conventional cell."]}, "run_times": {"relaxation_and_ground_state": ["The learned potential PET-MAD, first guess at the structure, which DFT may not use (38 atoms): 20 s on 4 vCPUs (AMD EPYC).", "r²SCAN+rVV10 single point, 2 runs (38 atoms, 30 k-points, spin-polarised): 8 to 10 s each on 16 vCPUs (AMD EPYC).", "r²SCAN+rVV10 relaxation, 4 runs (38 atoms): from 9 s (30 k-points, 2 steps) to 21 s (30 k-points, 14 steps) on 16 vCPUs (AMD EPYC), summing to 65 s.", "r²SCAN+rVV10 single point with band energies, 2 runs (38 atoms, 30 k-points): 10 s (bands at 44 k-points) and 17 s (bands at 140 k-points) on 16 vCPUs (AMD EPYC).", "Together these used 31 vCPU-minutes."]}}